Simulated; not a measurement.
{"formula": "MgTa2Co3Sb3", "space_group": "Cc", "property": "effective masses", "method": {"name": "r²SCAN without spin–orbit coupling or phonons, as the bare bands' conductivity masses, averaged over each edge's carriers at 300 K", "program": "The DFT code and BoltzTraP2 26.3.1"}, "notes": ["A carrier's mass is the harmonic mean over directions.", "The distance to the next band is the least at one k-point, among the states within 0.1 eV of the edge.", "Spin–orbit coupling on its heavy atoms can change the masses markedly.", "Coordinates of k are in the reciprocal axes of the conventional cell."], "caution": "Some of these results are doubtful; see the notes after them.", "values": {"electron_mass_mₑ": 1.5, "electron_masses_by_direction_mₑ": {"at 4° from [101]": 1.1, "along b": 1.2, "at 4° from [10−1]": 3.9}, "electron_density_of_states_mass_mₑ": 3.1, "effective_density_of_conduction_states_at_300_K_per_cm3": 1.4e+20, "conduction_bottom_at": "zone-boundary point k = (0, 1, 0)", "distance_to_the_next_conduction_band_eV": 0.0, "hole_mass_mₑ": 3.3, "hole_masses_by_direction_mₑ": {"at 4° from c": 1.3, "at 4° from the normal to the bc plane": 11, "along b": 15}, "hole_density_of_states_mass_mₑ": 7.4, "effective_density_of_valence_states_at_300_K_per_cm3": 5.1e+20, "valence_top_at": "near k = (0.54, 0.13, −0.03)", "distance_to_the_next_valence_band_eV": 0.03}, "structure": {"cell": {"a": 7.267, "b": 12.586, "c": 7.262, "beta": 109.48}, "sites": [["Mg", "4a", 0, 0.0851, 0], ["Ta", "4a", 0.001, 0.2512, 0.5054], ["Ta", "4a", 0.0058, 0.4168, 0.0053], ["Co", "4a", 0.3641, 0.4066, 0.1145], ["Co", "4a", 0.3718, 0.2408, 0.636], ["Co", "4a", 0.3954, 0.0833, 0.1363], ["Sb", "4a", 0.2443, 0.0793, 0.755], ["Sb", "4a", 0.2505, 0.2476, 0.2565], ["Sb", "4a", 0.262, 0.4188, 0.7498]], "relaxed_in": "r²SCAN", "starting_structure": "a calculated one from the Open Quantum Materials Database"}, "ground_state": {"method": "r²SCAN", "program": "dft", "energy_above_hull_meV_per_atom": 0, "magnetic_order": "none"}, "notes_on_the_results": {"notes": ["HSE06 puts the valence top at Γ, so the holes' masses may differ from these.", "The remaining notes are on the crystal's structure and ground state.", "Without spin–orbit coupling, a narrow gap in r²SCAN of a compound of Sb, Te, Hg or Tl can be too wide as well as too narrow."], "on_the_method": {"known_error": "We have no test on bands as narrow as its holes', whose masses depend strongly on the functional, and whose real carriers often hop as small polarons."}}, "run_times": {"this_property": ["r²SCAN single point with band energies, 6 runs (18 atoms, 36 k-points): from 17 s (bands at 46 k-points) to 96 s (bands at 320 k-points) on 16 vCPUs (AMD EPYC), summing to 5.4 min.", "r²SCAN single point with band energies (18 atoms, 36 k-points, bands at 2 k-points): 22 s on 4 vCPUs (AMD EPYC).", "BoltzTraP2, band interpolation and Boltzmann transport (18 atoms, 9 bands, 615 irreducible k-points): 32 s on 4 vCPUs (AMD EPYC).", "Together these used 90 vCPU-minutes."]}}